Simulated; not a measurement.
{"formula": "MgP6N12H4", "space_group": "Cmce", "property": "band gap under pressure", "method": {"name": "r²SCAN, from cells of slightly less and more volume with the shape and atoms relaxed, at 0 K", "program": "dft", "known_error": "In our tests of r²SCAN on nine mostly stiff crystals without moments, the gap's dE/d ln V was on average 1.0 eV from the measured one and its dE/dP 7 meV per GPa, though a soft crystal's error per GPa can be many times that."}, "notes": ["The remaining notes are on the crystal's structure and ground state.", "The gap in r²SCAN is typically 20 to 30% too narrow, by our tests."], "values": {"gap_slope_with_pressure_meV_per_GPa": 17.5, "gap_slope_with_log_volume_eV": -1.93, "least_direct_gap_slope_with_log_volume_eV": -3.62, "hydrostatic_bulk_modulus_GPa": 110}, "structure": {"cell": {"a": 8.441, "b": 4.838, "c": 21.483}, "sites": [["Mg", "4a", 0, 0, 0], ["P", "8f", 0, 0.0965, 0.2889], ["P", "16g", 0.1646, 0.0041, 0.413], ["N", "8f", 0, 0.0772, 0.774], ["N", "8f", 0, 0.13, 0.4377], ["N", "16g", 0.1525, 0.0212, 0.3343], ["N", "16g", 0.1844, 0.1844, 0.0658], ["H", "16g", 0.2398, 0.0154, 0.1872]], "relaxed_in": "r²SCAN", "starting_structure": "a calculated one from the Materials Project"}, "ground_state": {"method": "r²SCAN", "program": "dft", "energy_above_hull_meV_per_atom": 0, "band_gap_eV": 4.73, "magnetic_order": "none"}, "notes_on_the_results": {"notes": ["With 2% less and more volume (steps of 0.02 in ln V), and the shape and atoms relaxed, the pressure changes by +2.30 and −2.11 GPa, which is a bulk modulus of 110 GPa. Each 1% of volume changes a by 0.31%, b by 0.25% and c by 0.45%.", "The r²SCAN gap changes by +38 meV when squeezed and by −40 meV when stretched, so dE/d ln V is −1.93 eV and dE/dP is 17.5 meV per GPa.", "The least direct gap changes by +71 meV when squeezed and by −74 meV when stretched, so its dE/d ln V is −3.62 eV and its dE/dP is 32.8 meV per GPa."]}, "run_times": {"this_property": ["r²SCAN relaxation in a fixed cell, 6 runs (46 atoms, 96 k-points): from 21 s (2 steps) to 68 s (6 steps) on 16 vCPUs, summing to 4.4 min.", "r²SCAN single point with band energies, 3 runs (46 atoms, 24 k-points, bands at 33 k-points): 14 to 16 s each on 16 vCPUs (Intel Xeon), summing to 46 s.", "Together these used 83 vCPU-minutes."]}}